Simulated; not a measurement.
{"formula": "Tl3Ca2US6", "space_group": "C2/m", "property": "refractive index and optical absorption", "method": {"name": "r²SCAN+rVV10 by independent particles, moved to HSE06's gap, without excitons, local fields, phonons or spin–orbit coupling", "program": "dft", "known_error": "We have no test on magnets, and in our tests on 54 other crystals with direct gaps over 1.2 eV, it missed the refractive index measured below the gap by 3% on average."}, "notes": ["In a magnet one shift for all transitions is crude, and those within an ion's own shell, which colour many such crystals, are missing. With Tl and uranium, spin–orbit coupling could lower the edge by anything from almost nothing to about 1.2 eV, and no value from this spectrum is corrected for that. If p, d or f levels of Tl and uranium form a band edge, spin–orbit coupling mixes them, which can brighten a weak or forbidden transition, though not one that parity forbids, and can shrink the spread between polarisations. r²SCAN+rVV10 misplaces the f levels of uranium, so the transitions from or to them are unreliable.", "Spin–orbit coupling, which is left out, splits a partly filled f shell, and may change the gap and this spectrum markedly.", "The onsets share the error of HSE06's gap. We have no test on such magnets, and in our tests on four magnetic dioxides of actinides HSE06 missed the measured gap by 0.3 eV on average.", "The remaining notes are on the crystal's structure and ground state.", "A partly filled 5f shell has several states in r²SCAN, and a calculation can end in one that is up to 0.1 eV per atom above the lowest, with another gap and another ranking of the magnetic orders.", "The ground state's moments on uranium are the spins alone, without the orbital moments that spin–orbit coupling brings. The real moments on uranium, and their order, may be quite different, or they may vanish.", "r²SCAN puts the filled 5f levels of uranium too high and the empty ones too low, so the real gap may be much wider than r²SCAN's.", "With spin–orbit coupling a gap in r²SCAN+rVV10 is usually too narrow, so it needn't be nearer the real one than the gap without.", "r²SCAN+rVV10 can choose the wrong magnetic order, or give one to a crystal that really has none."], "caution": "Some of these results are doubtful; see the notes after them.", "structure": {"cell": {"a": 6.997, "b": 12.076, "c": 7.736, "beta": 107.25}, "sites": [["Tl", "2a", 0, 0, 0], ["Tl", "4g", 0, 0.3295, 0], ["Ca", "4h", 0, 0.166, 0.5], ["U", "2d", 0, 0.5, 0.5], ["S", "4i", 0.2585, 0, 0.7073], ["S", "8j", 0.2218, 0.3449, 0.6993]], "relaxed_in": "r²SCAN+rVV10", "starting_structure": "a calculated one from the Alexandria database"}, "values": {"refractive_index_at_long_wavelengths": 2.52, "electronic_permittivity": 6.33, "refractive_index_at_589_nm": 2.7, "refractive_index_at_589_nm_by_polarisation": {"along a": 2.65, "along b": 2.66, "perpendicular to the ab plane": 2.79}, "birefringence_at_long_wavelengths": 0.118, "birefringence_at_589_nm": 0.142, "abbe_number": null, "onset_of_direct_absorption_at_1_per_μm_eV": 2.83, "onset_above_band_gap_eV": 0.59, "onset_of_direct_absorption_at_10_per_μm_eV": 3.09, "direct_absorption_at_589_nm_per_μm": 0, "efficiency_of_an_ideal_solar_cell_0.5_μm_thick_by_direct_absorption_percent": 6.9}, "ground_state": {"method": "r²SCAN+rVV10", "program": "dft", "energy_above_hull_meV_per_atom": 0, "magnetic_order": "antiferromagnetic"}, "notes_on_the_results": {"notes": ["Every transition is moved up by 0.98 eV, which makes the least direct gap 2.43 eV, as in HSE06. The band gap in HSE06 is 2.24 eV, and without phonons nothing is absorbed between the two.", "The transition across r²SCAN+rVV10's least direct gap is forbidden or nearly so: its Kane energy 2|p|²/m is under 0.01 eV. The first transition at that point whose mean Kane energy is 1 eV or more lies 1.85 eV higher.", "Direct absorption that is under 1 per μm, but can still matter in a thick piece, begins at the least direct gap of 2.43 eV.", "Some polarisation reaches 1 per μm at 2.53 eV, but from 2.62 to 2.81 eV none does, and only at 2.90 eV do they all. The first polarisation lies along a and the last along b, 90° apart. In between, the strongest absorption falls back to 0.08 per μm, at 2.76 eV.", "Up to 9 eV, the mean ε₂, smoothed by 0.1 eV, has a peak of 10 at 6.0 eV.", "The mean index rises by 0.1857 from 656 to 486 nm, for an Abbe number of 9.2, which doesn't count, since the crystal absorbs at or near those wavelengths.", "Sunlight (AM1.5G) offers 9.9 mA/cm² above the band gap of 2.24 eV, of which a film 500 nm thick on a mirror, with no reflection at its front, absorbs 3.9 by direct transitions. With only the radiative loss of a perfect absorber with that gap, a film's efficiency would be 6.9%.", "A weaker band lies below the main absorption, and the onset at 1 per μm may be either's."]}, "run_times": {"this_property": ["HSE06 single point with band energies (24 atoms, 12 k-points, bands at 6 k-points, spin-polarised): 29 min on 16 vCPUs (Intel Xeon).", "HSE06 single point with band energies (24 atoms, 12 k-points, bands at 6 k-points, spin-polarised): 10 min on 32 vCPUs (Intel Xeon).", "PBEsol+U single point, 2 runs (24 atoms, 9 k-points, spin-polarised): 23 to 51 s each on 4 vCPUs (Intel Xeon).", "PBEsol+U search for the lowest filling of the orbitals (24 atoms, 9 k-points, spin-polarised, light settings): 32 s on 4 vCPUs (Intel Xeon).", "r²SCAN+rVV10 single point with independent-particle optics, 2 runs (24 atoms, 81 k-points, spin-polarised): 3.1 min (1 k-point for the optics, 80 empty bands) and 56 min (157 empty bands, k·p interpolation between the k-points) on 16 vCPUs (Intel Xeon).", "Together these used 29 vCPU-hours."]}}